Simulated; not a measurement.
{"formula": "GaHI4", "space_group": "P-1", "property": "orbital make-up of the electronic states", "method": {"name": "r²SCAN+rVV10, with Löwdin's projections of the states", "program": "our DFT code", "known_error": "In our tests on 61 crystals, our DFT code and VASP agreed within 0.05 eV on a centre and 1 point on a share nine times in ten, but another choice of orbitals often changes a share by 10 to 60% of itself, and typically moves a centre by 0.1 eV, or by 0.3 for an early metal's d and 0.7 for a metal's p."}, "notes": ["Our DFT code projects the states on free atoms' orbitals, made orthogonal by Löwdin's method, and our own script averages over energy, so counts and shares are approximate.", "A shell's centre is the mean energy of the middle 80% of its filled states, over all its element's atoms, and its marks are the means around their 10% and 90% points. Its count includes its share of the bonds, so a formally empty shell has one too.", "Energies are from the valence-band top, and states are counted down to −12 eV, or −17 for Ga 4s, Ga 4p and I 5p. A shell may have gaps between its marks, so its centre is a mean and needn't be a level. Weight in a distant band can pull a mark far out, and the centre too.", "The shares of the highest filled and the lowest empty state are means over any states that are degenerate with them. Those within 0.3 eV can differ, since a flatter band nearby can outweigh that state.", "The rest of the states lies in shells that aren't named, such as most elements' outer s, or in no orbital, as between the atoms.", "These states are calculated without spin–orbit coupling, which would split I 5p.", "The remaining notes are on the crystal's structure and ground state.", "The gap of a halide in r²SCAN+rVV10 is typically 25 to 35% too narrow, by our tests.", "With spin–orbit coupling a gap in r²SCAN+rVV10 is usually too narrow, so it needn't be nearer the real one than the gap without."], "caution": "The crystal's structure or ground state is in some doubt; see the notes after the results.", "values": {"filled_shells": {"Ga 4s": {"electrons_per_atom": 1.1, "centre_eV": -6.91, "lower_mark_eV": -12.6, "upper_mark_eV": -5.1}, "Ga 4p": {"electrons_per_atom": 1.8, "centre_eV": null, "lower_mark_eV": null, "upper_mark_eV": -1.8}, "H 1s": {"electrons_per_atom": 0.7, "centre_eV": -5.16, "lower_mark_eV": -5.8, "upper_mark_eV": -4.1}, "I 5p": {"electrons_per_atom": 5.1, "centre_eV": -1.57, "lower_mark_eV": -4.2, "upper_mark_eV": -0.3}}, "shares_within_0.3_eV_of_the_valence_band_top_percent": {"I 5p": 99, "Ga 4p": 1, "the rest": 1}, "shares_within_0.3_eV_of_the_conduction_band_bottom_percent": {"I 5p": 49, "Ga 4s": 37, "H 1s": 3, "Ga 4p": 2, "the rest": 9}, "shares_of_the_highest_filled_state_percent": {"I 5p": 99, "the rest": 1}, "shares_of_the_lowest_empty_state_percent": {"I 5p": 51, "Ga 4s": 36, "H 1s": 4, "Ga 4p": 1, "the rest": 9}}, "structure": {"cell": {"a": 5.873, "b": 7.293, "c": 11.403, "alpha": 75.92, "beta": 71.97, "gamma": 67.15}, "sites": [["Ga", "2i", 0.2832, 0.2174, 0.2422], ["H", "2i", 0.3473, 0.5759, 0.6951], ["I", "2i", 0.1455, 0.9145, 0.3184], ["I", "2i", 0.1155, 0.4616, 0.8024], ["I", "2i", 0.3944, 0.3066, 0.4228], ["I", "2i", 0.6435, 0.1849, 0.0522]], "relaxed_in": "r²SCAN+rVV10", "starting_structure": "a calculated one from the Alexandria database"}, "ground_state": {"method": "r²SCAN+rVV10", "program": "our DFT code", "energy_above_hull_meV_per_atom": 13, "magnetic_order": "none"}, "notes_on_the_results": {"notes": ["Part of Ga 4p lies far down, among the s bands, which pull its lower mark down to −12.1 eV, and can pull its centre too, which comes out at −5.09 eV, so neither is given as a value.", "The remaining notes are on the crystal's structure and ground state.", "The crystal's relaxation moved far from the starting structure."]}, "run_times": {"this_property": ["Our DFT code, r²SCAN+rVV10 single point with density of states (12 atoms, 60 k-points, 594-point k-mesh for the density of states): 92 s on 16 vCPUs (Intel Xeon)."]}}